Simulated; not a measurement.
{"formula": "Zr3PtC", "space_group": "Imma", "property": "plasma frequency and Fermi velocity", "method": {"name": "r²SCAN", "program": "The DFT code and BoltzTraP2 26.3.1", "known_error": "In our tests on 28 metals, its plasma frequencies missed the measured ones by 13% in the median and were mostly too high, most of all in the magnets Fe and FeSn, at 1.7 and 2.6 times the measured."}, "notes": ["BoltzTraP2 interpolated the bands from 195 irreducible k-points. The sums over the Fermi surface are at 300 K, without spin–orbit coupling. The plasma frequency is Drude's, unscreened. All electrons are taken to have one mean free path λ, which isn't calculated. Correlations that make electrons heavier are left out."], "caution": "The crystal's structure or ground state is in some doubt; see the notes after the results.", "values": {"plasma_frequency_eV": 2.61, "rms_fermi_velocity_1e5_m_per_s": 3.61, "resistivity_times_mean_free_path_1e-16_ohm_m2": 28.4, "lowest_plasma_frequency_eV": 2.42, "highest_plasma_frequency_eV": 2.9, "resistivity_times_mean_free_path_along_best_axis_1e-16_ohm_m2": 22.9, "resistivity_times_mean_free_path_along_worst_axis_1e-16_ohm_m2": 32.5}, "structure": {"cell": {"a": 6.383, "b": 8.949, "c": 6.304}, "sites": [["Zr", "4e", 0, 0.25, 0.1004], ["Zr", "8g", 0.25, 0.5542, 0.25], ["Pt", "4e", 0, 0.25, 0.5196], ["C", "4a", 0, 0, 0]], "relaxed_in": "r²SCAN", "starting_structure": "a calculated one from the Open Quantum Materials Database"}, "ground_state": {"method": "r²SCAN", "program": "dft", "energy_above_hull_meV_per_atom": 17, "magnetic_order": "none"}, "notes_on_the_results": {"notes": ["The plasma frequency is 2.90 eV along b, 2.49 along c and 2.42 along a, with a root mean square of 2.61. On their own k-mesh, these sums have 0.36 states per eV and atom at the Fermi level.", "The resistivity times λ is 22.9 × 10⁻¹⁶ Ω m² along b, 32.2 along a and 32.5 along c, with a harmonic mean of 28.4.", "The remaining notes are on the crystal's structure and ground state.", "The crystal lies 17 meV per atom above another structure of this formula, one from Alexandria in space group Cmcm."]}, "run_times": {"this_property": ["r²SCAN single point with band energies, 3 runs (10 atoms, 288 k-points): from 9 s (bands at 77 k-points) to 27 s (bands at 320 k-points) on 16 vCPUs (Intel Xeon), summing to 49 s.", "BoltzTraP2, band interpolation and Boltzmann transport, 2 runs (10 atoms, 8 bands): 3 s (77 irreducible k-points) and 3 s (195 irreducible k-points) on 4 vCPUs (AMD EPYC).", "Together these used 13 vCPU-minutes."]}}